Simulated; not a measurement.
{"material": "amorphous Sc₀.₈Si₀.₂O₁.₆ on 4H-SiC", "family": "amorphous insulators on GaN and silicon carbide", "design": {"channel": "4H-SiC", "host": "Sc", "guest": "Si", "share": 0.2, "nitrogen": 0}, "what": "one periodic stack of amorphous Sc₀.₈Si₀.₂O₁.₆ and 4H-SiC(0001), with two interfaces", "formula": "Sc32C120H24O76Si128", "method": "Quenched from the melt with the learned potential PET-MAD, and partly relaxed in r²SCAN with the channel's inner planes held. The barriers use this stack's line-up, HSE06 edges for the channel, and dielectric-dependent PBE0 edges for the vibrating glass. The channel is two mirrored halves, whose backs are capped with hydrogen and face each other across a gap.", "check_against_measurements": {"summary": "Barriers for holes were compared with 18 photoemission values from three groups, mostly of simple oxides on GaN. A change of insulator within one group's values was 0.63 eV off, against 1.03 eV for predicting no change, but among the metal oxides alone it was hardly better than predicting no change. Barriers for electrons failed the same check (1.6 eV off, no better than no change), and oxynitrides, the interface's own dipole and the other properties are unchecked.", "properties": {"barrier for holes": {"bar": "missed, with an error in a change of 0.63 eV, where 0.5 was allowed and predicting no change gives 1.03", "least_change_taken_as_resolved": "0.65 eV"}}, "failed": {"barrier for electrons": "an error in a change of 1.63 eV, against a bar of 0.50 and 1.60 for predicting no change"}}, "known_limit": "Against 12 measured cases on GaN and SiC, ten of this method's conduction edges were within about 0.8 eV, as often high as low. MgO's was about 3 eV too low, and that of an oxide of Al and Ti 1.5 eV too high. So a change in the barrier for electrons between insulators was no better than predicting none.", "caveats": ["By our own rule, a cell is partly crystallised if its cations' strongest Bragg peak is over half a perfect crystal's. Glassy ones have 0.15 to 0.4 of it, and some lie between.", "The hybrid's gaps of these glasses can miss those of real films by about 2 eV either way. Silica's is 9.9 eV against a measured 8.9 (Afanas'ev and Stesmans, 2000), and MgO's barriers on GaN are 2.3 eV for holes and 0.1 for electrons, against a measured 1.2 and 2.8 (Supardan and colleagues, 2019)."], "quench_ps": 13.8, "partly_crystallised": false, "strongest_bragg_peak_of_the_cations": 0.308, "barriers_ev": {"electrons": 1.241, "holes": 2.11}, "r2scan_gap_at_one_k_point_ev": 2.97, "largest_force_left_ev_angstrom": 0.078, "structure_from_learned_potential": {"lattice_angstrom": [[9.228, 5.328, 0.0], [-9.228, 5.328, 0.0], [0.0, 0.0, 44.129]], "sites_fractional": [["Si", 0.002, 0.5009, 0.6216], ["Si", 0.1667, 0.8339, 0.6201], ["Si", 0.0014, 0.0009, 0.6194], ["Si", 0.168, 0.3378, 0.6206], ["Si", 0.3345, 0.6757, 0.6197], ["Si", 0.3314, 0.1654, 0.6215], ["Si", 0.4999, 0.5029, 0.6224], ["Si", 0.6663, 0.8347, 0.6216], ["Si", 0.5042, 0.0034, 0.6217], ["Si", 0.6696, 0.3372, 0.6217], ["Si", 0.8324, 0.6695, 0.6226], ["Si", 0.8296, 0.1697, 0.6209], ["C", 0.1647, 0.6681, 0.6063], ["C", 0.3348, 0.0008, 0.6073], ["C", 0.1679, 0.1695, 0.6067], ["C", 0.3344, 0.5051, 0.6071], ["C", 0.5038, 0.8382, 0.6063], ["C", 0.4991, 0.3338, 0.6085], ["C", 0.6668, 0.6684, 0.6075], ["C", 0.8338, 0.0024, 0.6078], ["C", 0.666, 0.1701, 0.6063], ["C", 0.8353, 0.5038, 0.6078], ["C", 0.9995, 0.8333, 0.6064], ["C", 0.9993, 0.3338, 0.6069], ["Si", 0.1659, 0.6668, 0.5637], ["Si", 0.3339, 0.0002, 0.5641], ["Si", 0.1671, 0.1672, 0.5638], ["Si", 0.3338, 0.501, 0.5642], ["Si", 0.5009, 0.8343, 0.5638], ["Si", 0.4997, 0.3331, 0.5646], ["Si", 0.6665, 0.6668, 0.5644], ["Si", 0.8332, 0.0003, 0.5642], ["Si", 0.6664, 0.1673, 0.5639], ["Si", 0.8337, 0.5008, 0.5645], ["Si", 0.9995, 0.8326, 0.5637], ["Si", 0.9996, 0.3334, 0.564], ["C", 0.1667, 0.5, 0.5498], ["C", 0.3333, 0.8333, 0.5498], ["C", 0.1667, 1.0, 0.5498], ["C", 0.3333, 0.3333, 0.5498], ["C", 0.5, 0.6667, 0.5498], ["C", 0.5, 0.1667, 0.5498], ["C", 0.6667, 0.5, 0.5498], ["C", 0.8333, 0.8333, 0.5498], ["C", 0.6667, 1.0, 0.5498], ["C", 0.8333, 0.3333, 0.5498], ["C", 0.0, 0.6667, 0.5498], ["C", 0.0, 0.1667, 0.5498], ["Si", 0.1667, 0.5, 0.5069], ["Si", 0.3333, 0.8333, 0.5069], ["Si", 0.1667, 1.0, 0.5069], ["Si", 0.3333, 0.3333, 0.5069], ["Si", 0.5, 0.6667, 0.5069], ["Si", 0.5, 0.1667, 0.5069], ["Si", 0.6667, 0.5, 0.5069], ["Si", 0.8333, 0.8333, 0.5069], ["Si", 0.6667, 1.0, 0.5069], ["Si", 0.8333, 0.3333, 0.5069], ["Si", 0.0, 0.6667, 0.5069], ["Si", 0.0, 0.1667, 0.5069], ["C", 0.1667, 0.6667, 0.4926], ["C", 0.3333, 0.0, 0.4926], ["C", 0.1667, 0.1667, 0.4926], ["C", 0.3333, 0.5, 0.4926], ["C", 0.5, 0.8333, 0.4926], ["C", 0.5, 0.3333, 0.4926], ["C", 0.6667, 0.6667, 0.4926], ["C", 0.8333, 0.0, 0.4926], ["C", 0.6667, 0.1667, 0.4926], ["C", 0.8333, 0.5, 0.4926], ["C", 0.0, 0.8333, 0.4926], ["C", 0.0, 0.3333, 0.4926], ["Si", 0.1667, 0.6667, 0.4498], ["Si", 0.3333, 0.0, 0.4498], ["Si", 0.1667, 0.1667, 0.4498], ["Si", 0.3333, 0.5, 0.4498], ["Si", 0.5, 0.8333, 0.4498], ["Si", 0.5, 0.3333, 0.4498], ["Si", 0.6667, 0.6667, 0.4498], ["Si", 0.8333, 0.0, 0.4498], ["Si", 0.6667, 0.1667, 0.4498], ["Si", 0.8333, 0.5, 0.4498], ["Si", 0.0, 0.8333, 0.4498], ["Si", 0.0, 0.3333, 0.4498], ["C", 1.0, 0.5, 0.4357], ["C", 0.1667, 0.8333, 0.4357], ["C", 0.0, 0.0, 0.4357], ["C", 0.1667, 0.3333, 0.4357], ["C", 0.3333, 0.6667, 0.4357], ["C", 0.3333, 0.1667, 0.4357], ["C", 0.5, 0.5, 0.4357], ["C", 0.6667, 0.8333, 0.4357], ["C", 0.5, 1.0, 0.4357], ["C", 0.6667, 0.3333, 0.4357], ["C", 0.8333, 0.6667, 0.4357], ["C", 0.8333, 0.1667, 0.4357], ["Si", 1.0, 0.5, 0.3928], ["Si", 0.1667, 0.8333, 0.3928], ["Si", 0.0, 0.0, 0.3928], ["Si", 0.1667, 0.3333, 0.3928], ["Si", 0.3333, 0.6667, 0.3928], ["Si", 0.3333, 0.1667, 0.3928], ["Si", 0.5, 0.5, 0.3928], ["Si", 0.6667, 0.8333, 0.3928], ["Si", 0.5, 1.0, 0.3928], ["Si", 0.6667, 0.3333, 0.3928], ["Si", 0.8333, 0.6667, 0.3928], ["Si", 0.8333, 0.1667, 0.3928], ["C", 0.1667, 0.6667, 0.3785], ["C", 0.3333, 0.0, 0.3785], ["C", 0.1667, 0.1667, 0.3785], ["C", 0.3333, 0.5, 0.3785], ["C", 0.5, 0.8333, 0.3785], ["C", 0.5, 0.3333, 0.3785], ["C", 0.6667, 0.6667, 0.3785], ["C", 0.8333, 0.0, 0.3785], ["C", 0.6667, 0.1667, 0.3785], ["C", 0.8333, 0.5, 0.3785], ["C", 0.0, 0.8333, 0.3785], ["C", 0.0, 0.3333, 0.3785], ["H", 0.1667, 0.6667, 0.3542], ["H", 0.3333, 0.0, 0.3542], ["H", 0.1667, 0.1667, 0.3542], ["H", 0.3333, 0.5, 0.3542], ["H", 0.5, 0.8333, 0.3542], ["H", 0.5, 0.3333, 0.3542], ["H", 0.6667, 0.6667, 0.3542], ["H", 0.8333, 0.0, 0.3542], ["H", 0.6667, 0.1667, 0.3542], ["H", 0.8333, 0.5, 0.3542], ["H", 0.0, 0.8333, 0.3542], ["H", 0.0, 0.3333, 0.3542], ["Si", 0.9983, 0.4984, 0.0], ["Si", 0.1655, 0.8352, 0.9994], ["Si", 0.0025, 0.0085, 0.9992], ["Si", 0.1719, 0.3348, 0.0006], ["Si", 0.3253, 0.6632, 0.0012], ["Si", 0.3356, 0.1687, 0.0013], ["Si", 0.5019, 0.505, 0.9997], ["Si", 0.6651, 0.8335, 0.0], ["Si", 0.4986, 0.0047, 0.9988], ["Si", 0.6648, 0.3385, 0.0001], ["Si", 0.8355, 0.6696, 0.0008], ["Si", 0.8277, 0.1682, 0.9997], ["C", 0.162, 0.6677, 0.0146], ["C", 0.3318, 0.9995, 0.0143], ["C", 0.1679, 0.1679, 0.0148], ["C", 0.3353, 0.5023, 0.0151], ["C", 0.4976, 0.8345, 0.0129], ["C", 0.4995, 0.3381, 0.0146], ["C", 0.668, 0.6693, 0.0142], ["C", 0.8321, 0.0019, 0.0133], ["C", 0.664, 0.1698, 0.0144], ["C", 0.834, 0.5021, 0.0144], ["C", 0.0009, 0.8392, 0.0134], ["C", 0.0001, 0.3324, 0.0134], ["Si", 0.1656, 0.667, 0.0572], ["Si", 0.3331, 0.9995, 0.057], ["Si", 0.1666, 0.1666, 0.0573], ["Si", 0.3339, 0.5002, 0.0574], ["Si", 0.4997, 0.8338, 0.0566], ["Si", 0.5, 0.3344, 0.0572], ["Si", 0.6666, 0.6669, 0.0571], ["Si", 0.8332, 0.0003, 0.0567], ["Si", 0.666, 0.1671, 0.0569], ["Si", 0.8335, 0.5002, 0.0571], ["Si", 0.0005, 0.8348, 0.0568], ["Si", 0.9998, 0.3331, 0.0567], ["C", 0.1667, 0.5, 0.0712], ["C", 0.3333, 0.8333, 0.0712], ["C", 0.1667, 1.0, 0.0712], ["C", 0.3333, 0.3333, 0.0712], ["C", 0.5, 0.6667, 0.0712], ["C", 0.5, 0.1667, 0.0712], ["C", 0.6667, 0.5, 0.0712], ["C", 0.8333, 0.8333, 0.0712], ["C", 0.6667, 1.0, 0.0712], ["C", 0.8333, 0.3333, 0.0712], ["C", 0.0, 0.6667, 0.0712], ["C", 0.0, 0.1667, 0.0712], ["Si", 0.1667, 0.5, 0.1141], ["Si", 0.3333, 0.8333, 0.1141], ["Si", 0.1667, 1.0, 0.1141], ["Si", 0.3333, 0.3333, 0.1141], ["Si", 0.5, 0.6667, 0.1141], ["Si", 0.5, 0.1667, 0.1141], ["Si", 0.6667, 0.5, 0.1141], ["Si", 0.8333, 0.8333, 0.1141], ["Si", 0.6667, 1.0, 0.1141], ["Si", 0.8333, 0.3333, 0.1141], ["Si", 0.0, 0.6667, 0.1141], ["Si", 0.0, 0.1667, 0.1141], ["C", 0.1667, 0.6667, 0.1284], ["C", 0.3333, 0.0, 0.1284], ["C", 0.1667, 0.1667, 0.1284], ["C", 0.3333, 0.5, 0.1284], ["C", 0.5, 0.8333, 0.1284], ["C", 0.5, 0.3333, 0.1284], ["C", 0.6667, 0.6667, 0.1284], ["C", 0.8333, 0.0, 0.1284], ["C", 0.6667, 0.1667, 0.1284], ["C", 0.8333, 0.5, 0.1284], ["C", 0.0, 0.8333, 0.1284], ["C", 0.0, 0.3333, 0.1284], ["Si", 0.1667, 0.6667, 0.1712], ["Si", 0.3333, 0.0, 0.1712], ["Si", 0.1667, 0.1667, 0.1712], ["Si", 0.3333, 0.5, 0.1712], ["Si", 0.5, 0.8333, 0.1712], ["Si", 0.5, 0.3333, 0.1712], ["Si", 0.6667, 0.6667, 0.1712], ["Si", 0.8333, 0.0, 0.1712], ["Si", 0.6667, 0.1667, 0.1712], ["Si", 0.8333, 0.5, 0.1712], ["Si", 0.0, 0.8333, 0.1712], ["Si", 0.0, 0.3333, 0.1712], ["C", 1.0, 0.5, 0.1853], ["C", 0.1667, 0.8333, 0.1853], ["C", 0.0, 0.0, 0.1853], ["C", 0.1667, 0.3333, 0.1853], ["C", 0.3333, 0.6667, 0.1853], ["C", 0.3333, 0.1667, 0.1853], ["C", 0.5, 0.5, 0.1853], ["C", 0.6667, 0.8333, 0.1853], ["C", 0.5, 1.0, 0.1853], ["C", 0.6667, 0.3333, 0.1853], ["C", 0.8333, 0.6667, 0.1853], ["C", 0.8333, 0.1667, 0.1853], ["Si", 1.0, 0.5, 0.2282], ["Si", 0.1667, 0.8333, 0.2282], ["Si", 0.0, 0.0, 0.2282], ["Si", 0.1667, 0.3333, 0.2282], ["Si", 0.3333, 0.6667, 0.2282], ["Si", 0.3333, 0.1667, 0.2282], ["Si", 0.5, 0.5, 0.2282], ["Si", 0.6667, 0.8333, 0.2282], ["Si", 0.5, 1.0, 0.2282], ["Si", 0.6667, 0.3333, 0.2282], ["Si", 0.8333, 0.6667, 0.2282], ["Si", 0.8333, 0.1667, 0.2282], ["C", 0.1667, 0.6667, 0.2425], ["C", 0.3333, 0.0, 0.2425], ["C", 0.1667, 0.1667, 0.2425], ["C", 0.3333, 0.5, 0.2425], ["C", 0.5, 0.8333, 0.2425], ["C", 0.5, 0.3333, 0.2425], ["C", 0.6667, 0.6667, 0.2425], ["C", 0.8333, 0.0, 0.2425], ["C", 0.6667, 0.1667, 0.2425], ["C", 0.8333, 0.5, 0.2425], ["C", 0.0, 0.8333, 0.2425], ["C", 0.0, 0.3333, 0.2425], ["H", 0.1667, 0.6667, 0.2668], ["H", 0.3333, 0.0, 0.2668], ["H", 0.1667, 0.1667, 0.2668], ["H", 0.3333, 0.5, 0.2668], ["H", 0.5, 0.8333, 0.2668], ["H", 0.5, 0.3333, 0.2668], ["H", 0.6667, 0.6667, 0.2668], ["H", 0.8333, 0.0, 0.2668], ["H", 0.6667, 0.1667, 0.2668], ["H", 0.8333, 0.5, 0.2668], ["H", 0.0, 0.8333, 0.2668], ["H", 0.0, 0.3333, 0.2668], ["O", 0.8173, 0.1759, 0.658], ["O", 0.9834, 0.7275, 0.7841], ["O", 0.4133, 0.1345, 0.7463], ["O", 0.0159, 0.5017, 0.6587], ["O", 0.9329, 0.9617, 0.9085], ["O", 0.8171, 0.363, 0.9025], ["Sc", 0.5024, 0.8221, 0.6881], ["Sc", 0.4578, 0.6837, 0.937], ["O", 0.7791, 0.6632, 0.7216], ["Sc", 0.3427, 0.4444, 0.6899], ["O", 0.9679, 0.2496, 0.7598], ["O", 0.0034, 0.0309, 0.9616], ["Sc", 0.248, 0.2371, 0.8152], ["O", 0.4551, 0.9259, 0.7754], ["O", 0.3005, 0.6399, 0.9649], ["O", 0.4447, 0.4182, 0.7306], ["O", 0.3358, 0.4906, 0.9142], ["Sc", 0.7843, 0.0027, 0.9336], ["O", 0.1639, 0.3071, 0.715], ["Sc", 0.5961, 0.6382, 0.7487], ["Si", 0.158, 0.9895, 0.6721], ["O", 0.403, 0.6103, 0.7694], ["O", 0.4939, 0.4998, 0.659], ["Sc", 0.9261, 0.972, 0.8621], ["Si", 0.67, 0.6747, 0.8275], ["Sc", 0.2404, 0.4026, 0.7577], ["O", 0.4789, 0.1739, 0.9113], ["Si", 0.4141, 0.9825, 0.7438], ["O", 0.6646, 0.8371, 0.6592], ["O", 0.6235, 0.7477, 0.9044], ["Sc", 0.7537, 0.4828, 0.8755], ["O", 0.5136, 0.5198, 0.9618], ["O", 0.0006, 0.6378, 0.7085], ["O", 0.2519, 0.8363, 0.739], ["O", 0.0444, 0.0725, 0.8248], ["O", 0.6829, 0.0613, 0.9056], ["O", 0.6282, 0.3311, 0.7155], ["O", 0.5799, 0.3843, 0.7744], ["O", 0.0114, 0.2189, 0.919], ["Si", 0.0636, 0.1023, 0.927], ["Sc", 0.459, 0.5346, 0.8733], ["Sc", 0.7881, 0.2148, 0.8684], ["O", 0.1279, 0.9755, 0.7077], ["O", 0.6611, 0.3491, 0.9635], ["O", 0.5191, 0.0099, 0.6588], ["Si", 0.2658, 0.7486, 0.8911], ["O", 0.5753, 0.4668, 0.9029], ["Sc", 0.0008, 0.6538, 0.9365], ["O", 0.6382, 0.2759, 0.8589], ["O", 0.8672, 0.6518, 0.9043], ["O", 0.5044, 0.9783, 0.8481], ["O", 0.1285, 0.6131, 0.8062], ["O", 0.6814, 0.343, 0.6589], ["Sc", 0.6334, 0.3287, 0.8139], ["Sc", 0.655, 0.1821, 0.6877], ["O", 0.7922, 0.99, 0.7946], ["O", 0.0153, 0.9894, 0.6569], ["Sc", 0.6121, 0.9846, 0.8082], ["Sc", 0.4316, 0.1028, 0.8646], ["O", 0.3427, 0.1684, 0.9647], ["Sc", 0.932, 0.2024, 0.8054], ["O", 0.8496, 0.5117, 0.8271], ["O", 0.6122, 0.5151, 0.8423], ["O", 0.1618, 0.3711, 0.8016], ["O", 0.828, 0.6765, 0.6599], ["O", 0.9766, 0.3208, 0.847], ["O", 0.3326, 0.7073, 0.6557], ["Sc", 0.3289, 0.0042, 0.9342], ["O", 0.495, 0.0172, 0.9617], ["Si", 0.5137, 0.3128, 0.7419], ["O", 0.1269, 0.5203, 0.7449], ["Si", 0.9574, 0.3871, 0.7467], ["O", 0.2197, 0.14, 0.9153], ["O", 0.1659, 0.8474, 0.6586], ["O", 0.1695, 0.3402, 0.6577], ["Si", 0.9615, 0.5773, 0.7988], ["O", 0.6923, 0.6937, 0.7912], ["O", 0.296, 0.3909, 0.8511], ["Sc", 0.0215, 0.7829, 0.7383], ["O", 0.7745, 0.0167, 0.8558], ["O", 0.5223, 0.9986, 0.7161], ["O", 0.8461, 0.6724, 0.9637], ["O", 0.8798, 0.3355, 0.7132], ["O", 0.2487, 0.8937, 0.8892], ["Sc", 0.1645, 0.6377, 0.6883], ["O", 0.6256, 0.7899, 0.7184], ["Sc", 0.7094, 0.6455, 0.9288], ["Sc", 0.2788, 0.6974, 0.7703], ["O", 0.4025, 0.1899, 0.8274], ["O", 0.9462, 0.9119, 0.7523], ["O", 0.133, 0.6154, 0.9097], ["O", 0.4141, 0.8175, 0.9119], ["O", 0.339, 0.6198, 0.7049], ["Sc", 0.7988, 0.5243, 0.6926], ["O", 0.6613, 0.8256, 0.962], ["O", 0.8046, 0.159, 0.9627], ["O", 0.2154, 0.2063, 0.7694], ["O", 0.9053, 0.0566, 0.7042], ["O", 0.3016, 0.1364, 0.6593], ["Sc", 0.5718, 0.874, 0.8753], ["O", 0.7257, 0.195, 0.8094], ["O", 0.161, 0.8342, 0.9614], ["O", 0.0004, 0.494, 0.9626], ["O", 0.1915, 0.3366, 0.9642], ["O", 0.3037, 0.6748, 0.8631], ["Sc", 0.0659, 0.1059, 0.7354], ["Sc", 0.6727, 0.2207, 0.9328], ["Sc", 0.8018, 0.8398, 0.6938], ["O", 0.8356, 0.7864, 0.8397], ["Sc", 0.9872, 0.2508, 0.6867], ["O", 0.8877, 0.4489, 0.7719], ["Sc", 0.4053, 0.3302, 0.9318], ["Sc", 0.172, 0.4823, 0.8383], ["O", 0.5588, 0.7225, 0.8418], ["Sc", 0.1291, 0.4319, 0.9332], ["Sc", 0.9038, 0.8839, 0.795]]}, "structure_after_r2scan": {"lattice_angstrom": [[9.228, 5.328, 0.0], [-9.228, 5.328, 0.0], [0.0, 0.0, 44.129]], "sites_fractional": [["Si", 0.9962, 0.4994, 0.6205], ["Si", 0.1654, 0.8343, 0.6197], ["Si", 0.0011, 0.0004, 0.6193], ["Si", 0.1661, 0.338, 0.6207], ["Si", 0.3297, 0.6702, 0.6212], ["Si", 0.3308, 0.1653, 0.6212], ["Si", 0.4996, 0.5002, 0.6215], ["Si", 0.6637, 0.8302, 0.622], ["Si", 0.5002, 0.0011, 0.6209], ["Si", 0.6682, 0.3328, 0.6214], ["Si", 0.8313, 0.666, 0.622], ["Si", 0.829, 0.1657, 0.6203], ["C", 0.1634, 0.6671, 0.6065], ["C", 0.333, 0.001, 0.6066], ["C", 0.1669, 0.1697, 0.6068], ["C", 0.333, 0.5031, 0.6072], ["C", 0.4995, 0.8337, 0.6072], ["C", 0.4986, 0.3314, 0.608], ["C", 0.6659, 0.6664, 0.6072], ["C", 0.8321, 0.9985, 0.6077], ["C", 0.6654, 0.1668, 0.606], ["C", 0.8312, 0.5009, 0.6067], ["C", 0.9977, 0.8325, 0.6064], ["C", 0.9976, 0.3326, 0.6067], ["Si", 0.166, 0.6668, 0.5639], ["Si", 0.3337, 0.0005, 0.5639], ["Si", 0.167, 0.1675, 0.5639], ["Si", 0.3334, 0.5009, 0.5643], ["Si", 0.5, 0.8331, 0.5643], ["Si", 0.4996, 0.3325, 0.5645], ["Si", 0.6665, 0.6666, 0.5644], ["Si", 0.8328, 0.9993, 0.5642], ["Si", 0.6665, 0.1669, 0.5638], ["Si", 0.8327, 0.5002, 0.5641], ["Si", 0.999, 0.8325, 0.5638], ["Si", 0.9995, 0.3332, 0.564], ["C", 0.1667, 0.5, 0.5498], ["C", 0.3333, 0.8333, 0.5498], ["C", 0.1667, 1.0, 0.5498], ["C", 0.3333, 0.3333, 0.5498], ["C", 0.5, 0.6667, 0.5498], ["C", 0.5, 0.1667, 0.5498], ["C", 0.6667, 0.5, 0.5498], ["C", 0.8333, 0.8333, 0.5498], ["C", 0.6667, 1.0, 0.5498], ["C", 0.8333, 0.3333, 0.5498], ["C", 0.0, 0.6667, 0.5498], ["C", 0.0, 0.1667, 0.5498], ["Si", 0.1667, 0.5, 0.5069], ["Si", 0.3333, 0.8333, 0.5069], ["Si", 0.1667, 1.0, 0.5069], ["Si", 0.3333, 0.3333, 0.5069], ["Si", 0.5, 0.6667, 0.5069], ["Si", 0.5, 0.1667, 0.5069], ["Si", 0.6667, 0.5, 0.5069], ["Si", 0.8333, 0.8333, 0.5069], ["Si", 0.6667, 1.0, 0.5069], ["Si", 0.8333, 0.3333, 0.5069], ["Si", 0.0, 0.6667, 0.5069], ["Si", 0.0, 0.1667, 0.5069], ["C", 0.1667, 0.6667, 0.4926], ["C", 0.3333, 0.0, 0.4926], ["C", 0.1667, 0.1667, 0.4926], ["C", 0.3333, 0.5, 0.4926], ["C", 0.5, 0.8333, 0.4926], ["C", 0.5, 0.3333, 0.4926], ["C", 0.6667, 0.6667, 0.4926], ["C", 0.8333, 0.0, 0.4926], ["C", 0.6667, 0.1667, 0.4926], ["C", 0.8333, 0.5, 0.4926], ["C", 0.0, 0.8333, 0.4926], ["C", 0.0, 0.3333, 0.4926], ["Si", 0.1667, 0.6667, 0.4498], ["Si", 0.3333, 0.0, 0.4498], ["Si", 0.1667, 0.1667, 0.4498], ["Si", 0.3333, 0.5, 0.4498], ["Si", 0.5, 0.8333, 0.4498], ["Si", 0.5, 0.3333, 0.4498], ["Si", 0.6667, 0.6667, 0.4498], ["Si", 0.8333, 0.0, 0.4498], ["Si", 0.6667, 0.1667, 0.4498], ["Si", 0.8333, 0.5, 0.4498], ["Si", 0.0, 0.8333, 0.4498], ["Si", 0.0, 0.3333, 0.4498], ["C", 1.0, 0.5, 0.4357], ["C", 0.1667, 0.8333, 0.4357], ["C", 0.0, 0.0, 0.4357], ["C", 0.1667, 0.3333, 0.4357], ["C", 0.3333, 0.6667, 0.4357], ["C", 0.3333, 0.1667, 0.4357], ["C", 0.5, 0.5, 0.4357], ["C", 0.6667, 0.8333, 0.4357], ["C", 0.5, 1.0, 0.4357], ["C", 0.6667, 0.3333, 0.4357], ["C", 0.8333, 0.6667, 0.4357], ["C", 0.8333, 0.1667, 0.4357], ["Si", 1.0, 0.5, 0.3928], ["Si", 0.1667, 0.8333, 0.3928], ["Si", 0.0, 0.0, 0.3928], ["Si", 0.1667, 0.3333, 0.3928], ["Si", 0.3333, 0.6667, 0.3928], ["Si", 0.3333, 0.1667, 0.3928], ["Si", 0.5, 0.5, 0.3928], ["Si", 0.6667, 0.8333, 0.3928], ["Si", 0.5, 1.0, 0.3928], ["Si", 0.6667, 0.3333, 0.3928], ["Si", 0.8333, 0.6667, 0.3928], ["Si", 0.8333, 0.1667, 0.3928], ["C", 0.1667, 0.6667, 0.3785], ["C", 0.3333, 0.0, 0.3785], ["C", 0.1667, 0.1667, 0.3785], ["C", 0.3333, 0.5, 0.3785], ["C", 0.5, 0.8333, 0.3785], ["C", 0.5, 0.3333, 0.3785], ["C", 0.6667, 0.6667, 0.3785], ["C", 0.8333, 0.0, 0.3785], ["C", 0.6667, 0.1667, 0.3785], ["C", 0.8333, 0.5, 0.3785], ["C", 0.0, 0.8333, 0.3785], ["C", 0.0, 0.3333, 0.3785], ["H", 0.1667, 0.6667, 0.3542], ["H", 0.3333, 0.0, 0.3542], ["H", 0.1667, 0.1667, 0.3542], ["H", 0.3333, 0.5, 0.3542], ["H", 0.5, 0.8333, 0.3542], ["H", 0.5, 0.3333, 0.3542], ["H", 0.6667, 0.6667, 0.3542], ["H", 0.8333, 0.0, 0.3542], ["H", 0.6667, 0.1667, 0.3542], ["H", 0.8333, 0.5, 0.3542], ["H", 0.0, 0.8333, 0.3542], ["H", 0.0, 0.3333, 0.3542], ["Si", 0.0008, 0.4953, 0.0001], ["Si", 0.1675, 0.8334, 0.9995], ["Si", 0.0038, 0.0066, 0.9997], ["Si", 0.1724, 0.3322, 0.0006], ["Si", 0.329, 0.6621, 0.0006], ["Si", 0.3369, 0.1659, 0.0015], ["Si", 0.504, 0.5012, 1.0], ["Si", 0.6645, 0.8303, 0.0014], ["Si", 0.4993, 0.0007, 0.9988], ["Si", 0.6667, 0.3355, 0.9994], ["Si", 0.8385, 0.6675, 0.0006], ["Si", 0.8292, 0.1633, 0.9996], ["C", 0.1645, 0.6655, 0.0142], ["C", 0.3333, 0.9974, 0.0144], ["C", 0.1696, 0.1661, 0.0148], ["C", 0.3367, 0.5001, 0.0147], ["C", 0.4979, 0.8325, 0.0137], ["C", 0.5015, 0.335, 0.0145], ["C", 0.67, 0.6662, 0.0143], ["C", 0.8334, 0.9988, 0.0138], ["C", 0.6657, 0.1673, 0.0138], ["C", 0.8356, 0.4994, 0.0141], ["C", 0.0027, 0.8376, 0.0133], ["C", 0.0008, 0.3292, 0.0135], ["Si", 0.1661, 0.6667, 0.057], ["Si", 0.3332, 0.999, 0.057], ["Si", 0.1669, 0.1663, 0.0573], ["Si", 0.3342, 0.4998, 0.0572], ["Si", 0.4992, 0.8335, 0.0568], ["Si", 0.5003, 0.3339, 0.0571], ["Si", 0.667, 0.6661, 0.0571], ["Si", 0.8335, 0.9998, 0.0569], ["Si", 0.6662, 0.1668, 0.0567], ["Si", 0.8336, 0.4995, 0.0569], ["Si", 0.0007, 0.8346, 0.0567], ["Si", 0.9998, 0.3324, 0.0567], ["C", 0.1667, 0.5, 0.0712], ["C", 0.3333, 0.8333, 0.0712], ["C", 0.1667, 1.0, 0.0712], ["C", 0.3333, 0.3333, 0.0712], ["C", 0.5, 0.6667, 0.0712], ["C", 0.5, 0.1667, 0.0712], ["C", 0.6667, 0.5, 0.0712], ["C", 0.8333, 0.8333, 0.0712], ["C", 0.6667, 1.0, 0.0712], ["C", 0.8333, 0.3333, 0.0712], ["C", 0.0, 0.6667, 0.0712], ["C", 0.0, 0.1667, 0.0712], ["Si", 0.1667, 0.5, 0.1141], ["Si", 0.3333, 0.8333, 0.1141], ["Si", 0.1667, 1.0, 0.1141], ["Si", 0.3333, 0.3333, 0.1141], ["Si", 0.5, 0.6667, 0.1141], ["Si", 0.5, 0.1667, 0.1141], ["Si", 0.6667, 0.5, 0.1141], ["Si", 0.8333, 0.8333, 0.1141], ["Si", 0.6667, 1.0, 0.1141], ["Si", 0.8333, 0.3333, 0.1141], ["Si", 0.0, 0.6667, 0.1141], ["Si", 0.0, 0.1667, 0.1141], ["C", 0.1667, 0.6667, 0.1284], ["C", 0.3333, 0.0, 0.1284], ["C", 0.1667, 0.1667, 0.1284], ["C", 0.3333, 0.5, 0.1284], ["C", 0.5, 0.8333, 0.1284], ["C", 0.5, 0.3333, 0.1284], ["C", 0.6667, 0.6667, 0.1284], ["C", 0.8333, 0.0, 0.1284], ["C", 0.6667, 0.1667, 0.1284], ["C", 0.8333, 0.5, 0.1284], ["C", 0.0, 0.8333, 0.1284], ["C", 0.0, 0.3333, 0.1284], ["Si", 0.1667, 0.6667, 0.1712], ["Si", 0.3333, 0.0, 0.1712], ["Si", 0.1667, 0.1667, 0.1712], ["Si", 0.3333, 0.5, 0.1712], ["Si", 0.5, 0.8333, 0.1712], ["Si", 0.5, 0.3333, 0.1712], ["Si", 0.6667, 0.6667, 0.1712], ["Si", 0.8333, 0.0, 0.1712], ["Si", 0.6667, 0.1667, 0.1712], ["Si", 0.8333, 0.5, 0.1712], ["Si", 0.0, 0.8333, 0.1712], ["Si", 0.0, 0.3333, 0.1712], ["C", 1.0, 0.5, 0.1853], ["C", 0.1667, 0.8333, 0.1853], ["C", 0.0, 0.0, 0.1853], ["C", 0.1667, 0.3333, 0.1853], ["C", 0.3333, 0.6667, 0.1853], ["C", 0.3333, 0.1667, 0.1853], ["C", 0.5, 0.5, 0.1853], ["C", 0.6667, 0.8333, 0.1853], ["C", 0.5, 1.0, 0.1853], ["C", 0.6667, 0.3333, 0.1853], ["C", 0.8333, 0.6667, 0.1853], ["C", 0.8333, 0.1667, 0.1853], ["Si", 1.0, 0.5, 0.2282], ["Si", 0.1667, 0.8333, 0.2282], ["Si", 0.0, 0.0, 0.2282], ["Si", 0.1667, 0.3333, 0.2282], ["Si", 0.3333, 0.6667, 0.2282], ["Si", 0.3333, 0.1667, 0.2282], ["Si", 0.5, 0.5, 0.2282], ["Si", 0.6667, 0.8333, 0.2282], ["Si", 0.5, 1.0, 0.2282], ["Si", 0.6667, 0.3333, 0.2282], ["Si", 0.8333, 0.6667, 0.2282], ["Si", 0.8333, 0.1667, 0.2282], ["C", 0.1667, 0.6667, 0.2425], ["C", 0.3333, 0.0, 0.2425], ["C", 0.1667, 0.1667, 0.2425], ["C", 0.3333, 0.5, 0.2425], ["C", 0.5, 0.8333, 0.2425], ["C", 0.5, 0.3333, 0.2425], ["C", 0.6667, 0.6667, 0.2425], ["C", 0.8333, 0.0, 0.2425], ["C", 0.6667, 0.1667, 0.2425], ["C", 0.8333, 0.5, 0.2425], ["C", 0.0, 0.8333, 0.2425], ["C", 0.0, 0.3333, 0.2425], ["H", 0.1667, 0.6667, 0.2668], ["H", 0.3333, 0.0, 0.2668], ["H", 0.1667, 0.1667, 0.2668], ["H", 0.3333, 0.5, 0.2668], ["H", 0.5, 0.8333, 0.2668], ["H", 0.5, 0.3333, 0.2668], ["H", 0.6667, 0.6667, 0.2668], ["H", 0.8333, 0.0, 0.2668], ["H", 0.6667, 0.1667, 0.2668], ["H", 0.8333, 0.5, 0.2668], ["H", 0.0, 0.8333, 0.2668], ["H", 0.0, 0.3333, 0.2668], ["O", 0.8197, 0.1587, 0.6576], ["O", 0.9979, 0.695, 0.7825], ["O", 0.4452, 0.1076, 0.7481], ["O", 0.9917, 0.4978, 0.6571], ["O", 0.9502, 0.9511, 0.9097], ["O", 0.8345, 0.3465, 0.9056], ["Sc", 0.4921, 0.7701, 0.6897], ["Sc", 0.4685, 0.6668, 0.9369], ["O", 0.7968, 0.6328, 0.7201], ["Sc", 0.3501, 0.3908, 0.6887], ["O", 0.9729, 0.2115, 0.7576], ["O", 0.005, 0.0316, 0.9618], ["Sc", 0.2589, 0.1972, 0.8151], ["O", 0.478, 0.8853, 0.7734], ["O", 0.3141, 0.642, 0.964], ["O", 0.4576, 0.3736, 0.729], ["O", 0.3454, 0.471, 0.9134], ["Sc", 0.7888, 0.9737, 0.9354], ["O", 0.1658, 0.2537, 0.7131], ["Sc", 0.6134, 0.5928, 0.7497], ["Si", 0.1622, 0.9916, 0.6725], ["O", 0.4164, 0.5657, 0.7689], ["O", 0.4974, 0.4936, 0.6579], ["Sc", 0.9476, 0.9358, 0.8636], ["Si", 0.6815, 0.6401, 0.8288], ["Sc", 0.2576, 0.3622, 0.7562], ["O", 0.4888, 0.1569, 0.9106], ["Si", 0.4341, 0.9507, 0.7437], ["O", 0.6605, 0.8227, 0.6595], ["O", 0.6566, 0.7451, 0.9088], ["Sc", 0.7675, 0.4529, 0.8751], ["O", 0.5178, 0.5102, 0.9618], ["O", 0.028, 0.6125, 0.7087], ["O", 0.2681, 0.8124, 0.7406], ["O", 0.0738, 0.0208, 0.8275], ["O", 0.6912, 0.0395, 0.9072], ["O", 0.6587, 0.3042, 0.716], ["O", 0.6039, 0.3697, 0.7732], ["O", 0.0185, 0.213, 0.9158], ["Si", 0.0716, 0.0996, 0.9269], ["Sc", 0.4633, 0.4963, 0.8725], ["Sc", 0.8347, 0.2, 0.8758], ["O", 0.1322, 0.9605, 0.7078], ["O", 0.6626, 0.3415, 0.9625], ["O", 0.5086, 0.0076, 0.6575], ["Si", 0.2745, 0.7285, 0.8887], ["O", 0.5842, 0.442, 0.9022], ["Sc", 0.0151, 0.6506, 0.9368], ["O", 0.6746, 0.2442, 0.8586], ["O", 0.8766, 0.628, 0.9037], ["O", 0.5224, 0.9424, 0.8468], ["O", 0.1423, 0.5761, 0.8021], ["O", 0.6816, 0.3294, 0.6583], ["Sc", 0.6506, 0.2981, 0.8131], ["Sc", 0.6542, 0.1539, 0.6848], ["O", 0.8195, 0.9669, 0.7977], ["O", 0.0217, 0.0035, 0.6575], ["Sc", 0.6275, 0.9529, 0.8069], ["Sc", 0.4632, 0.0786, 0.8644], ["O", 0.3467, 0.1631, 0.9649], ["Sc", 0.9355, 0.181, 0.8039], ["O", 0.8638, 0.4797, 0.8242], ["O", 0.6231, 0.4778, 0.8422], ["O", 0.1678, 0.3286, 0.7998], ["O", 0.8316, 0.6663, 0.6594], ["O", 0.9871, 0.2979, 0.8448], ["O", 0.3181, 0.6815, 0.658], ["Sc", 0.33, 0.9998, 0.934], ["O", 0.4941, 0.0089, 0.9615], ["Si", 0.5403, 0.2839, 0.7416], ["O", 0.1487, 0.4834, 0.7436], ["Si", 0.9781, 0.3566, 0.7444], ["O", 0.2287, 0.1357, 0.916], ["O", 0.1653, 0.856, 0.6568], ["O", 0.1639, 0.3433, 0.6583], ["Si", 0.9759, 0.544, 0.7961], ["O", 0.7037, 0.6664, 0.7928], ["O", 0.305, 0.3587, 0.8494], ["Sc", 0.045, 0.7618, 0.7368], ["O", 0.8074, 0.9996, 0.8589], ["O", 0.532, 0.9613, 0.7144], ["O", 0.8554, 0.6688, 0.9635], ["O", 0.9282, 0.3241, 0.7087], ["O", 0.2703, 0.8816, 0.8897], ["Sc", 0.1465, 0.5399, 0.6892], ["O", 0.6176, 0.7326, 0.7185], ["Sc", 0.7171, 0.615, 0.9286], ["Sc", 0.2976, 0.6613, 0.7684], ["O", 0.4296, 0.167, 0.8279], ["O", 0.9524, 0.8718, 0.754], ["O", 0.1468, 0.609, 0.9109], ["O", 0.4298, 0.7789, 0.9056], ["O", 0.3432, 0.5618, 0.7038], ["Sc", 0.8281, 0.506, 0.6893], ["O", 0.6541, 0.8185, 0.9641], ["O", 0.8076, 0.1446, 0.9627], ["O", 0.2224, 0.1642, 0.7695], ["O", 0.8877, 0.0054, 0.7073], ["O", 0.3038, 0.1458, 0.66], ["Sc", 0.6049, 0.8585, 0.8757], ["O", 0.7289, 0.1612, 0.8031], ["O", 0.1658, 0.8322, 0.9615], ["O", 0.0071, 0.489, 0.9626], ["O", 0.1881, 0.3299, 0.964], ["O", 0.2738, 0.6414, 0.8592], ["Sc", 0.0522, 0.0673, 0.7388], ["Sc", 0.6752, 0.1991, 0.9345], ["Sc", 0.7932, 0.7956, 0.6937], ["O", 0.8452, 0.7482, 0.8417], ["Sc", 0.9856, 0.1846, 0.685], ["O", 0.9055, 0.4167, 0.7689], ["Sc", 0.4143, 0.3215, 0.9324], ["Sc", 0.1832, 0.4524, 0.8355], ["O", 0.5707, 0.6863, 0.8449], ["Sc", 0.1327, 0.4247, 0.9327], ["Sc", 0.9232, 0.8468, 0.7971]]}, "definitions": "The barrier for holes is the channel's valence edge less the insulator's, and that for electrons is the insulator's conduction edge less the channel's. By our own rule, the glass's valence edge passes over one filled level for every 20 anions, which in oxides usually puts it 0.2 to 0.7 eV under the highest, and with nitrogen can put it further. Its conduction edge passes over up to as many empty levels that are spread over fewer than ten atoms.", "run_times": ["r²SCAN and HSE06 on the channel's crystal (8 atoms): 8 s on 16 vCPUs (Intel Xeon).", "melt, quench and vibrations of the glass with PET-MAD, 6 runs (104 atoms): 2,207 to 3,698 s each on 4 vCPUs (AMD EPYC).", "r²SCAN relaxation of the glass in the DFT code, 6 runs (104 atoms): 106 to 353 s each on 16 vCPUs (AMD EPYC, Intel Xeon).", "levels of the glass in the DFT code, once with HSE06 and twice with dielectric-dependent PBE0, 6 runs (104 atoms): 241 to 476 s each on 16 vCPUs (AMD EPYC, Intel Xeon).", "melt and quench of the insulator on the channel with PET-MAD, 10 runs (284 atoms): 1,145 to 1,825 s each on 16 vCPUs (AMD EPYC, Intel Xeon).", "r²SCAN relaxation of the stack in the DFT code, 10 runs (380 atoms): 233 to 642 s each on 16 vCPUs (Intel Xeon)."]}